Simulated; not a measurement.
{"formula": "InCl", "space_group": "P2_13", "property": "relaxed structure and ground state", "method": {"name": "PBEsol", "program": "dft", "in_general": "The crystal is relaxed with density functional theory in a plane-wave PAW code, using PBEsol, a GGA functional, with spin. DFT starts from a learned potential's guess (PET-MAD or PET-OMat) where that lies near the starting structure, and from the starting structure too where the guess goes far. A few collinear magnetic orders are tried wherever a moment survives, and the relaxation keeps the starting symmetry unless such an order lowers it. All this is at 0 K, for perfectly ordered crystals, without zero-point energy, spin–orbit coupling, a Hubbard U or long-range dispersion forces."}, "values": {"volume_Å3_per_atom": 27.39, "density_g_per_cm3": 4.56, "formation_energy_eV_per_atom": -0.822, "band_gap_eV": 1.89, "least_direct_gap_eV": 1.89, "magnetic_order": "none"}, "structure": {"cell": {"a": 12.057}, "sites": [["In", "4a", 0.0346, 0.0346, 0.0346], ["In", "4a", 0.4644, 0.4644, 0.4644], ["In", "12b", 0.0332, 0.7516, 0.7832], ["In", "12b", 0.0312, 0.749, 0.2854], ["Cl", "4a", 0.2069, 0.2069, 0.2069], ["Cl", "4a", 0.8002, 0.8002, 0.8002], ["Cl", "12b", -0.0017, 0.3016, 0.9457], ["Cl", "12b", 0.0094, 0.3026, 0.4414]], "relaxed_in": "PBEsol", "starting_structure": "a measured one from the Crystallography Open Database", "before_relaxation": {"space_group": "P2_13", "cell": {"a": 12.368}, "sites": [["In", "4a", 0.032, 0.032, 0.032], ["In", "4a", 0.469, 0.469, 0.469], ["In", "12b", 0.028, 0.752, 0.778], ["In", "12b", 0.0292, 0.7487, 0.2788], ["Cl", "4a", 0.2029, 0.2029, 0.2029], ["Cl", "4a", 0.7983, 0.7983, 0.7983], ["Cl", "12b", 0.004, 0.304, 0.9472], ["Cl", "12b", 0.0097, 0.3025, 0.45]]}}, "measured": ["Measured at an unlisted temperature: a = 12.368 Å (Acta Crystallographica 20, 905, 1966; COD 2310999). The relaxed volume is 7.4% smaller. In the measured cell, the relaxed fractional coordinates put every atom within 0.11 Å of its measured place."], "notes_on_the_results": {"notes": ["Relaxed InCl: space group P2_13, 64 atoms in the primitive cell, 27.39 Å³ per atom, 4.56 g/cm³", "Neighbours: In1 and In3 have 6 Cl (3 at 2.85 to 2.91 and 3 at 3.30 to 3.49 Å) and 3 In at 3.40 to 3.47 Å [more Cl from 3.60 Å]. In2 has 3 Cl at 2.87 Å and 3 In at 3.40 Å. In4 has 6 Cl at 2.85 to 3.45 Å and 3 In (1 at 3.47 and 2 at 3.48 Å) [1 more Cl at 4.07 Å]. Cl1 has 6 In (3 at 2.92 and 3 at 3.30 Å). Cl2 has 3 In at 2.88 Å. Cl3 has 6 In at 2.85 to 3.42 Å. Cl4 has 6 In (3 at 2.85 to 2.91 and 3 at 3.42 to 3.49 Å).", "Formation energy: −0.822 eV per atom, from tetragonal In (space group I4/mmm) and Cl₂ molecules.", "Magnetism: no moments survive from a start with parallel spins.", "Band gap (PBEsol): 1.89 eV, direct, at a point near k = (0.22, 0, 0.17). Here k is in the reciprocal axes of the conventional cell."]}, "run_times": {"this_calculation": ["The learned potential PET-MAD, first guess at the structure, which DFT may not use (64 atoms): 14 s on 4 vCPUs (AMD EPYC).", "PBEsol single point (64 atoms, 2×2×2 k-mesh, spin-polarised): 17 s on 16 vCPUs (AMD EPYC).", "PBEsol relaxation, 2 runs (64 atoms): 16 s (3×3×3 k-mesh, 2 steps) and 30 s (2×2×2 k-mesh, 8 steps) on 16 vCPUs (AMD EPYC).", "PBEsol single point with band energies, 4 runs (64 atoms, 2×2×2 k-mesh): from 17 s (bands at 7 k-points) to 60 s (bands at 28 k-points) on 16 vCPUs (AMD EPYC), summing to 2.5 min.", "Together these used 58 vCPU-minutes."]}}